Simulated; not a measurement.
{"formula": "SrMgSbF", "space_group": "P4/nmm", "property": "band gap", "method": {"name": "HSE06, without phonons or spin–orbit coupling, but for the values that name the coupling", "program": "dft", "known_error": "In our tests on 150 semiconductors to which it gave 1 to 4 eV, HSE06 missed the measured gap by 0.3 eV on average, and was up to about 1 eV too narrow in ionic ones."}, "notes": ["HSE06's band edges were sought on its k-mesh, at points where the ground state's bands lie at or near their edges, and where its own levels pointed to a narrower gap. So a place that symmetry doesn't fix is usually taken from those bands, and is only rough.", "The change that spin–orbit coupling makes to the gap is from HSE06 made self-consistent with it.", "In our tests on 16 gaps under 4 eV, HSE06 with the coupling was 0.2 eV narrower than measured on average, and it can be 1 eV narrower in an ionic crystal.", "Coordinates of k are in the reciprocal axes of the conventional cell."], "structure": {"origin_choice": 2, "cell": {"a": 4.467, "c": 9.442}, "sites": [["Sr", "2c", 0.25, 0.25, 0.3725], ["Mg", "2a", 0.75, 0.25, 0], ["Sb", "2c", 0.25, 0.25, 0.8121], ["F", "2b", 0.75, 0.25, 0.5]], "relaxed_in": "r²SCAN", "starting_structure": "a calculated one from the Alexandria database"}, "values": {"band_gap_eV": 1.68, "gap_type": "indirect, but nearly direct", "valence_top_at": "near k = (0.19, 0, 0.49)", "conduction_bottom_at": "Γ", "least_direct_gap_eV": 1.71, "least_direct_gap_at": "Γ", "band_gap_with_spin_orbit_eV": 1.5, "gap_type_with_spin_orbit": "direct, or nearly so", "least_direct_gap_with_spin_orbit_eV": 1.5}, "ground_state": {"method": "r²SCAN", "program": "dft", "energy_above_hull_meV_per_atom": 24, "band_gap_eV": 1.54, "band_gap_with_spin_orbit_eV": 1.37, "magnetic_order": "none"}, "run_times": {"this_property": ["HSE06 single point with band energies, 2 runs (8 atoms): 10 s (18 k-points, bands at 1 k-point) and 22 s (75 k-points, bands at 7 k-points) on 16 vCPUs (AMD EPYC).", "HSE06+SOC single point with band energies (8 atoms, 18 k-points, bands at 1 k-point): 30 s on 16 vCPUs (AMD EPYC).", "Together these used 17 vCPU-minutes."]}}